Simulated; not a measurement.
{"material": "amorphous SiO₂/largely crystalline HfO₂ with an oxide layer of Mo, at 3.6×10¹⁴ cations/cm²", "family": "thinner and thicker dipole layers between amorphous silica and largely crystalline hafnia", "design": {"dopant": "Mo", "codopant": null, "share": 50, "cations": 4}, "added_cations_1e14_per_cm2": {"Mo": 3.63}, "method": "Learned potentials made this structure. NEP89 quenched the two films, and PET-MAD relaxed them, and then, with every mass set to 25 u, melted the middle of the stack at 5000 K, held it at 3200 K for 4.5 ps, cooled it to 1400 K in 9 ps and then to 100 K, and relaxed it. r²SCAN at 500 eV (PAW, Γ point, dipole correction) then relaxed it for up to 12 steps, towards 0.12 eV/Å. Atoms tagged 0 stayed where the potentials put them, and those tagged 2 moved as one body. The undoped stacks' and crystalline oxides' values were calculated beforehand in the DFT code, with the same PAW files. A threshold shift is the vacuum step of a blank, which is the same stack with a layer of HfO₂, less this stack's. The blank's layer has as many cations as this one. What HSE06 adds to the blank is taken from a blank with eight. No cell was tested for whether bonds still join the silica to the hafnia.", "check_against_measurements": "At this dose the method failed its check. With La, Al and Y, mean shifts from the blank were 0.165 V off, where predicting no shift gives 0.166, though the three came out in the measured order. From the stack with no layer, which wasn't the check's zero, they were 0.05 V off. The measured values were interpolated or scaled from other doses, and the other elements and quantities are unchecked at this one. No measured shift was compared for Mo.", "limits": "There is no silicon channel, gate metal or fixed charge, and the layer was put at the interface by hand. The potentials have no explicit long-range electrostatics. PET-MAD's energies favour large dipoles more than r²SCAN's do, so it probably exaggerates differences between layers. The slab's free faces can set its gap. The melt's height is fixed by an assumed volume for each oxide, which the added thickness mostly repeats.", "note": "This is one small glass. Its step scatters from glass to glass by 0.6 to 1.2 V, depending on the layer, so only the mean of many is a prediction. A state's shares are as the DFT code divides it among the atoms, and another division would give other shares.", "zero_of_the_shifts": "The blank only adds HfO₂ to HfO₂, which should shift nothing, yet its vacuum step lies 0.21 ± 0.05 V from that of the stack with no layer, for an unknown cause. So the zero of these shifts is unsure by about that much, and those from the blank were mostly more negative than the measured ones. This layer's mean shift is negative from the blank and positive from the stack with no layer, so the calculation doesn't show which way it moves a threshold.", "r2SCAN": {"vacuum_step_hafnia_less_silica_eV": -1.311, "slab_gap_eV": 2.83, "highest_filled_state_shares": {"Si": 0.01, "O": 0.95, "Hf": 0.04, "Mo": 0.0}, "lowest_empty_state_shares": {"Si": 0.01, "O": 0.38, "Hf": 0.03, "Mo": 0.58}, "threshold_shift_V": -0.133, "largest_force_left_eV_per_angstrom": 0.071, "dopants": {"Mo": {"effective_coordination_number": 3.95, "oxygen_bond_angstrom": 1.779, "share_of_its_oxygens_on_Si": 0.44, "share_of_its_oxygens_on_Hf": 0.39}}, "Si_O_Si_bridges": 41, "oxygens_on_one_Si": 14, "O_O_bonds": 0}, "structure_from_the_learned_potentials": {"cell_angstrom": [10.5, 10.5, 29.0], "elements": "Si O O O O O O Si O Si O O Si O Si Si O O O O O O O Si O Si Si Si O Si O O Si O Si O O O Si Si O O O O O O Si Si O O O O O O Si Si O O O O O Si Si O O O O Si O Si O Si Hf O O Hf O O Hf Hf Hf O O Hf O O Hf O O O O O O Hf Hf O O Hf O O O O O O O O Hf O O Hf O O Hf Hf O O Hf O O O O O O Hf O Hf O O O Hf O O O Hf Hf Hf Hf O O O O O Hf Hf O O O Mo O O Mo O Mo O O O O O O Mo", "tags": "1110101010101110100110010101011000111110100101100001110011010011010000012111122211122211212122121112111211122212212212112221211112122121212122221111111111111111", "positions_angstrom": [[9.995, 4.784, 13.465], [2.265, 9.099, 12.1], [4.56, 3.668, 19.669], [4.388, 4.452, 6.33], [7.638, 7.483, 12.758], [7.135, 4.186, 6.262], [1.775, 2.015, 11.975], [8.097, 5.47, 6.638], [7.762, 3.525, 10.194], [2.338, 1.19, 6.074], [6.394, 1.146, 10.072], [5.652, 2.505, 7.707], [5.367, 8.082, 9.856], [5.425, 7.019, 11.093], [2.285, 5.356, 12.04], [0.326, 8.301, 8.699], [8.407, 10.312, 11.339], [5.387, 7.601, 8.307], [7.51, 8.94, 7.241], [8.224, 3.802, 16.53], [4.903, 3.829, 14.918], [2.685, 3.723, 8.042], [7.8, 0.941, 7.831], [0.498, 1.749, 10.996], [9.202, 10.196, 5.685], [8.217, 3.084, 11.725], [0.176, 9.542, 6.017], [3.278, 4.04, 18.722], [9.549, 5.746, 5.937], [3.204, 2.576, 11.438], [1.664, 0.422, 14.149], [5.148, 8.707, 6.045], [6.307, 1.23, 8.479], [0.181, 9.492, 7.631], [2.594, 8.256, 10.754], [6.504, 6.239, 17.761], [9.706, 8.44, 9.89], [3.995, 8.817, 10.222], [7.424, 4.885, 9.375], [5.132, 10.328, 6.302], [6.123, 5.35, 12.844], [1.743, 5.409, 6.102], [5.978, 4.854, 8.544], [9.629, 2.287, 11.595], [0.517, 6.892, 7.909], [3.402, 1.987, 9.916], [6.797, 6.526, 11.822], [0.481, 6.482, 6.335], [0.49, 7.967, 5.549], [2.345, 2.781, 5.616], [3.814, 0.568, 5.756], [6.628, 9.056, 10.049], [1.697, 8.537, 9.479], [3.043, 4.189, 11.249], [2.765, 4.144, 6.472], [6.256, 7.944, 6.977], [8.694, 4.41, 12.574], [10.155, 8.842, 12.6], [8.501, 5.274, 8.213], [7.592, 6.012, 10.518], [6.557, 0.323, 5.639], [7.849, 10.387, 6.57], [6.864, 10.362, 10.952], [2.395, 6.697, 11.169], [1.267, 0.123, 5.444], [0.864, 2.486, 9.595], [5.297, 0.058, 7.927], [2.272, 2.344, 8.787], [1.971, 1.234, 7.658], [5.749, 4.013, 7.153], [7.004, 6.656, 6.358], [9.774, 9.505, 11.129], [9.969, 2.289, 23.12], [3.166, 5.581, 13.432], [5.002, 6.603, 15.307], [8.883, 7.977, 14.313], [2.046, 7.612, 19.958], [3.571, 4.038, 23.547], [2.128, 7.537, 22.025], [4.719, 5.786, 23.113], [9.962, 9.67, 19.47], [7.098, 2.264, 12.498], [5.93, 9.041, 17.297], [9.967, 5.788, 23.129], [5.969, 5.787, 21.528], [6.011, 0.536, 23.494], [1.068, 2.17, 19.284], [1.903, 4.248, 19.752], [8.819, 7.54, 23.556], [9.933, 1.122, 19.328], [8.822, 0.545, 23.555], [0.882, 9.39, 18.103], [8.82, 4.037, 23.55], [4.718, 9.284, 23.119], [8.448, 6.941, 18.171], [0.718, 9.282, 21.544], [4.623, 0.101, 19.375], [5.729, 1.868, 19.382], [10.462, 9.119, 14.997], [0.762, 4.04, 23.493], [0.217, 2.992, 17.523], [7.139, 0.541, 20.012], [9.065, 1.148, 16.187], [3.246, 9.285, 21.731], [9.427, 7.477, 16.516], [9.854, 7.633, 19.565], [0.646, 6.071, 19.353], [8.498, 2.29, 21.731], [0.762, 0.539, 23.494], [7.384, 7.539, 22.022], [3.948, 5.423, 18.132], [3.57, 7.537, 23.546], [9.969, 9.288, 23.131], [0.994, 8.049, 16.575], [8.497, 9.291, 21.744], [3.243, 5.787, 21.73], [7.324, 0.021, 16.5], [0.725, 2.288, 21.538], [4.652, 7.894, 19.258], [3.08, 8.509, 17.255], [0.717, 5.792, 21.542], [3.249, 2.286, 21.737], [6.012, 4.044, 23.494], [2.952, 9.228, 19.145], [3.571, 0.535, 23.55], [5.801, 5.428, 19.493], [6.642, 1.221, 14.899], [4.321, 0.342, 14.218], [2.013, 0.485, 19.889], [7.385, 0.54, 22.027], [9.443, 5.349, 18.672], [8.496, 5.79, 21.741], [6.01, 7.533, 23.49], [4.77, 7.405, 17.247], [7.382, 4.04, 22.022], [6.29, 9.262, 19.361], [4.717, 2.287, 23.126], [7.162, 7.428, 19.91], [5.971, 2.293, 21.543], [7.031, 3.991, 19.857], [0.761, 7.539, 23.503], [5.972, 9.283, 21.537], [2.133, 4.036, 22.021], [2.134, 0.536, 22.023], [0.373, 0.145, 10.791], [6.392, 1.446, 17.629], [1.296, 6.379, 17.519], [1.371, 9.336, 13.723], [0.809, 4.93, 12.494], [10.254, 3.555, 14.568], [5.586, 1.17, 13.47], [4.418, 2.34, 12.454], [4.832, 5.307, 14.123], [8.263, 9.377, 18.322], [2.779, 2.668, 18.077], [9.76, 6.158, 14.222], [2.228, 8.181, 14.792], [5.975, 10.274, 12.307], [7.557, 9.123, 15.134], [9.568, 2.868, 16.176]]}, "structure_after_r2SCAN": {"cell_angstrom": [10.5, 10.5, 29.0], "elements": "Si O O O O O O Si O Si O O Si O Si Si O O O O O O O Si O Si Si Si O Si O O Si O Si O O O Si Si O O O O O O Si Si O O O O O O Si Si O O O O O Si Si O O O O Si O Si O Si Hf O O Hf O O Hf Hf Hf O O Hf O O Hf O O O O O O Hf Hf O O Hf O O O O O O O O Hf O O Hf O O Hf Hf O O Hf O O O O O O Hf O Hf O O O Hf O O O Hf Hf Hf Hf O O O O O Hf Hf O O O Mo O O Mo O Mo O O O O O O Mo", "tags": "1110101010101110100110010101011000111110100101100001110011010011010000012111122211122211212122121112111211122212212212112221211112122121212122221111111111111111", "positions_angstrom": [[9.937, 4.992, 13.386], [2.286, 9.314, 12.036], [4.435, 4.07, 19.45], [4.388, 4.452, 6.33], [7.584, 7.623, 12.703], [7.135, 4.186, 6.262], [1.73, 2.104, 11.945], [8.097, 5.47, 6.638], [7.754, 3.562, 10.179], [2.338, 1.19, 6.074], [6.379, 1.181, 10.065], [5.652, 2.505, 7.707], [5.357, 8.14, 9.832], [5.382, 7.093, 11.081], [2.254, 5.466, 12.03], [0.326, 8.301, 8.699], [8.399, 10.366, 11.304], [5.387, 7.601, 8.307], [7.51, 8.94, 7.241], [8.086, 4.179, 16.28], [4.933, 4.172, 15.153], [2.685, 3.723, 8.042], [7.8, 0.941, 7.831], [0.464, 1.823, 10.956], [9.202, 10.196, 5.685], [8.199, 3.146, 11.71], [0.176, 9.542, 6.017], [3.134, 4.474, 18.538], [9.549, 5.746, 5.937], [3.146, 2.695, 11.419], [1.682, 0.609, 14.106], [5.148, 8.707, 6.045], [6.307, 1.23, 8.479], [0.181, 9.492, 7.631], [2.616, 8.38, 10.753], [6.364, 6.664, 17.63], [9.692, 8.469, 9.868], [4.003, 8.921, 10.168], [7.413, 4.919, 9.375], [5.132, 10.328, 6.302], [6.078, 5.482, 12.887], [1.743, 5.409, 6.102], [5.978, 4.854, 8.544], [9.612, 2.358, 11.583], [0.517, 6.892, 7.909], [3.391, 2.032, 9.936], [6.753, 6.612, 11.818], [0.481, 6.482, 6.335], [0.49, 7.967, 5.549], [2.345, 2.781, 5.616], [3.814, 0.568, 5.756], [6.632, 9.094, 10.019], [1.688, 8.548, 9.482], [2.954, 4.295, 11.182], [2.765, 4.144, 6.472], [6.256, 7.944, 6.977], [8.644, 4.497, 12.539], [10.173, 8.936, 12.534], [8.501, 5.274, 8.213], [7.534, 6.054, 10.516], [6.557, 0.323, 5.639], [7.849, 10.387, 6.57], [6.854, 10.395, 10.934], [2.468, 6.851, 11.263], [1.267, 0.123, 5.444], [0.848, 2.537, 9.554], [5.297, 0.058, 7.927], [2.272, 2.344, 8.787], [1.971, 1.234, 7.658], [5.749, 4.013, 7.153], [7.004, 6.656, 6.358], [9.764, 9.57, 11.071], [9.846, 2.741, 22.974], [3.1, 5.527, 13.456], [4.884, 6.968, 15.172], [8.828, 8.219, 14.25], [1.928, 8.051, 19.814], [3.448, 4.49, 23.4], [2.005, 7.988, 21.878], [4.596, 6.238, 22.966], [9.804, 10.085, 19.338], [7.071, 2.308, 12.445], [5.801, 9.446, 17.128], [9.844, 6.24, 22.982], [5.846, 6.239, 21.382], [5.888, 0.988, 23.348], [0.944, 2.6, 19.156], [1.803, 4.687, 19.62], [8.696, 7.991, 23.409], [9.826, 1.531, 19.235], [8.699, 0.997, 23.408], [0.743, 9.808, 17.991], [8.697, 4.489, 23.404], [4.594, 9.736, 22.972], [8.317, 7.322, 18.058], [0.595, 9.734, 21.397], [4.522, 0.543, 19.212], [5.656, 2.295, 19.212], [10.396, 9.419, 14.883], [0.639, 4.492, 23.347], [0.017, 3.413, 17.457], [7.044, 0.963, 19.873], [8.969, 1.489, 16.058], [3.123, 9.737, 21.584], [9.294, 7.807, 16.384], [9.726, 8.044, 19.429], [0.525, 6.491, 19.231], [8.375, 2.741, 21.585], [0.639, 0.99, 23.347], [7.261, 7.99, 21.875], [3.797, 5.879, 17.988], [3.447, 7.988, 23.399], [9.846, 9.74, 22.984], [0.896, 8.439, 16.491], [8.374, 9.742, 21.598], [3.12, 6.239, 21.583], [7.236, 0.345, 16.347], [0.602, 2.739, 21.391], [4.532, 8.333, 19.104], [2.946, 8.947, 17.128], [0.594, 6.243, 21.395], [3.126, 2.737, 21.59], [5.888, 4.495, 23.347], [2.836, 9.672, 19.019], [3.448, 0.986, 23.403], [5.635, 5.866, 19.353], [6.407, 1.544, 14.856], [4.264, 0.348, 14.075], [1.931, 0.946, 19.742], [7.262, 0.991, 21.88], [9.326, 5.748, 18.56], [8.373, 6.242, 21.594], [5.887, 7.985, 23.343], [4.624, 7.83, 17.086], [7.259, 4.492, 21.875], [6.164, 9.7, 19.198], [4.594, 2.738, 22.979], [7.036, 7.874, 19.767], [5.848, 2.745, 21.396], [6.898, 4.462, 19.711], [0.638, 7.991, 23.356], [5.848, 9.734, 21.39], [2.01, 4.488, 21.874], [2.011, 0.987, 21.876], [0.346, 0.222, 10.721], [6.34, 1.791, 17.503], [1.181, 6.76, 17.397], [1.359, 9.54, 13.64], [0.731, 5.133, 12.393], [10.266, 3.798, 14.5], [5.493, 1.263, 13.37], [4.349, 2.513, 12.475], [4.781, 5.515, 14.167], [8.135, 9.782, 18.156], [2.589, 3.132, 17.872], [9.669, 6.368, 14.127], [2.145, 8.359, 14.73], [5.959, 10.327, 12.273], [7.51, 9.469, 14.954], [9.444, 3.214, 16.066]]}, "run_times": ["melt and quench of 2 cells with the learned potential PET-MAD, 64 runs (160 atoms): 2,015 to 5,347 s each on 4 vCPUs (AMD EPYC, Intel Xeon).", "r²SCAN relaxation, 128 runs (160 atoms): 120 to 696 s each on 16 vCPUs (AMD EPYC, Intel Xeon).", "HSE06 single point, 4 runs (160 atoms): 704 to 788 s each on 16 vCPUs (AMD EPYC, Intel Xeon)."]}